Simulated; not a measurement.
{"material": "amorphous SiO₂/largely crystalline HfO₂ with an oxide layer of 75% Y and 25% Sc", "family": "dipole layers between amorphous silica and largely crystalline hafnia", "design": {"dopant": "Y", "codopant": "Sc", "share": 25}, "added_cations_1e14_per_cm2": {"Sc": 1.81, "Y": 5.44}, "method": "Learned potentials made this structure. NEP89 quenched the two films, and PET-MAD relaxed them, and then, with every mass set to 25 u, melted the middle of the stack at 5000 K, held it at 3200 K for 4.5 ps, cooled it to 1400 K in 9 ps and then to 100 K, and relaxed it. r²SCAN at 500 eV (PAW, Γ point, dipole correction) then relaxed it for up to 12 steps, towards 0.12 eV/Å. Atoms tagged 0 stayed where the potentials put them, and those tagged 2 moved as one body. The undoped stacks' and crystalline oxides' values were calculated beforehand in the DFT code, with the same PAW files. A threshold shift is the vacuum step of a blank, which is the same stack with a layer of HfO₂, less this stack's.", "check_against_measurements": "This method missed its check: for six elements, differences between mean shifts were 0.32 V off, where 0.25 was allowed and predicting no change gives 0.44. That supports a large change's direction, and not its size. The other quantities are unchecked. Measured with Sc alone, in other stacks: −0.05 V for a whole film of its oxide, with fixed charge taken out (Adachi et al., ECS Transactions 11(4), 157, 2007). Measured with Y alone, in other stacks: −0.14 V for 0.1 nm of its oxide, and −0.22 V for 0.7 nm (Zheng et al., IEEE Transactions on Electron Devices, 2022).", "limits": "There is no silicon channel, gate metal or fixed charge, and the layer was put at the interface by hand. The potentials have no explicit long-range electrostatics. PET-MAD's energies favour large dipoles more than r²SCAN's do, so it probably exaggerates differences between layers. The slab's free faces can set its gap. The melt's height is fixed by an assumed volume for each oxide, which the added thickness mostly repeats.", "note": "This is one small glass. Its step scatters from glass to glass by 0.6 to 1.2 V, depending on the layer, so only the mean of many is a prediction. A state's shares are as the DFT code divides it among the atoms, and another division would give other shares.", "zero_of_the_shifts": "The blank only adds HfO₂ to HfO₂, which should shift nothing, yet its vacuum step lies 0.26 ± 0.05 V from that of the stack with no layer, for an unknown cause. So the zero of these shifts is unsure by about that much, and those from the blank were mostly more negative than the measured ones.", "threshold_shift_of_all_cells_V": {"mean": -0.371, "standard_error": 0.071, "cells": 128, "mean_from_the_stack_with_no_layer": -0.106}, "r2SCAN": {"vacuum_step_hafnia_less_silica_eV": -1.719, "slab_gap_eV": 3.974, "highest_filled_state_shares": {"Si": 0.0, "O": 0.95, "Hf": 0.01, "Y": 0.04, "Sc": 0.0}, "lowest_empty_state_shares": {"Si": 0.0, "O": 0.41, "Hf": 0.59, "Y": 0.0, "Sc": 0.0}, "threshold_shift_V": 0.239, "largest_force_left_eV_per_angstrom": 0.304, "dopants": {"Sc": {"effective_coordination_number": 4.64, "oxygen_bond_angstrom": 2.051, "share_of_its_oxygens_on_Si": 0.5, "share_of_its_oxygens_on_Hf": 0.4}, "Y": {"effective_coordination_number": 4.76, "oxygen_bond_angstrom": 2.241, "share_of_its_oxygens_on_Si": 0.54, "share_of_its_oxygens_on_Hf": 0.42}}, "Si_O_Si_bridges": 42, "oxygens_on_one_Si": 12, "O_O_bonds": 0}, "structure_from_the_learned_potentials": {"cell_angstrom": [10.5, 10.5, 29.0], "elements": "Si O Si O O O O O O Si O O Si O O O Si O O O Si O O O Si O O O O O Si O Si Si Si Si Si Si O O O O O Si Si O O O Si O O Si O Si Si O O Si O Si O O O O Si O O O O O Si O O Hf O O O O O O O O Hf Hf O Hf O O Hf O O O O O O O O O Hf Hf Hf Hf Hf Hf Hf O Hf O O O O O Hf Hf Hf Hf O O O Hf O O O Hf O O O Hf O O O O O Hf Hf O O O O Hf O Hf O O O O Y Y O Sc O O O Y O O O O Y O O Sc Y Y", "tags": "00101001100001000111111100000101000011100011011011010110011001000110111021122122111211212121211222121211122111121121221122221122221212211212122111111111111111111111", "positions_angstrom": [[4.132, 8.754, 5.901], [2.688, 8.373, 5.199], [0.696, 8.874, 15.284], [7.721, 10.191, 6.262], [10.445, 7.651, 14.473], [3.812, 10.216, 6.509], [1.936, 1.716, 6.019], [4.491, 1.744, 10.709], [4.105, 9.021, 12.377], [5.612, 3.394, 6.613], [0.353, 2.418, 8.109], [10.269, 0.332, 6.615], [8.254, 7.881, 8.436], [9.296, 2.783, 10.285], [8.756, 3.938, 7.871], [3.432, 5.638, 8.319], [9.342, 2.672, 8.703], [1.91, 1.586, 10.535], [2.256, 5.808, 12.165], [6.446, 3.291, 10.735], [4.142, 8.791, 10.776], [6.06, 5.706, 9.606], [8.38, 3.586, 12.701], [1.258, 6.264, 9.751], [0.407, 1.832, 6.571], [3.043, 1.366, 8.289], [9.001, 9.326, 8.419], [4.945, 4.82, 6.19], [0.233, 7.231, 5.52], [0.029, 7.281, 11.919], [9.237, 6.753, 5.959], [3.369, 7.544, 10.126], [8.638, 3.799, 6.244], [2.546, 6.866, 8.944], [3.883, 5.871, 6.764], [1.753, 7.31, 6.046], [0.852, 6.041, 11.293], [3.445, 4.626, 12.067], [3.53, 10.0, 9.934], [9.83, 2.774, 5.744], [2.514, 5.866, 5.869], [5.71, 3.415, 8.217], [0.218, 2.402, 12.494], [1.722, 1.957, 12.078], [7.04, 8.724, 6.043], [5.715, 8.433, 10.435], [2.124, 0.811, 13.096], [8.46, 1.379, 8.225], [5.524, 4.169, 9.712], [10.409, 10.237, 15.08], [4.424, 7.41, 6.789], [9.452, 7.526, 13.124], [5.634, 8.903, 5.239], [6.522, 6.974, 10.519], [9.617, 3.392, 11.757], [9.16, 6.843, 7.582], [8.917, 5.226, 5.531], [3.298, 1.084, 9.85], [7.985, 7.365, 9.923], [3.354, 1.25, 6.72], [6.888, 8.104, 7.565], [10.456, 4.739, 11.429], [7.098, 3.296, 5.948], [4.581, 2.198, 6.209], [8.854, 0.055, 7.375], [2.628, 3.275, 12.547], [6.563, 0.61, 11.843], [1.863, 7.658, 7.666], [8.548, 8.819, 12.954], [6.51, 6.718, 12.088], [5.849, 2.021, 11.647], [8.114, 7.74, 5.296], [9.246, 1.475, 23.747], [6.773, 1.371, 18.186], [8.414, 4.93, 20.195], [6.437, 1.473, 23.797], [9.247, 4.978, 23.744], [5.297, 1.586, 19.656], [1.507, 3.224, 21.985], [4.002, 8.474, 23.748], [3.115, 8.459, 20.028], [2.992, 4.966, 20.162], [1.532, 8.236, 18.511], [0.041, 10.222, 23.373], [0.457, 8.402, 16.829], [4.135, 3.316, 19.571], [3.997, 1.48, 23.743], [4.837, 7.381, 15.482], [7.874, 1.475, 22.274], [2.862, 3.238, 18.047], [4.038, 6.723, 21.788], [0.737, 1.97, 16.601], [9.253, 8.476, 23.747], [10.487, 5.117, 16.421], [5.631, 2.889, 17.289], [3.994, 4.978, 23.748], [6.436, 4.973, 23.798], [4.032, 3.231, 21.788], [6.802, 4.609, 17.604], [5.291, 6.724, 23.374], [5.758, 8.655, 16.602], [2.626, 4.976, 22.272], [9.302, 3.088, 19.709], [9.117, 6.764, 19.613], [4.174, 6.627, 19.509], [6.757, 3.225, 21.984], [0.044, 6.724, 23.369], [8.295, 10.392, 18.017], [5.287, 10.33, 17.856], [7.964, 1.429, 20.129], [2.351, 10.251, 18.281], [9.283, 3.223, 21.79], [1.465, 4.964, 17.635], [1.476, 1.729, 18.349], [7.874, 4.975, 22.273], [3.989, 10.418, 19.515], [9.286, 10.223, 21.79], [1.187, 4.975, 23.795], [8.037, 3.128, 18.147], [9.187, 10.145, 19.752], [1.187, 1.473, 23.801], [6.443, 8.476, 23.799], [6.76, 10.224, 21.981], [5.286, 3.225, 23.371], [2.792, 6.651, 17.987], [7.293, 1.139, 16.109], [6.762, 6.726, 21.987], [5.294, 10.223, 23.372], [1.51, 10.225, 21.985], [4.037, 10.221, 21.791], [10.448, 1.244, 19.558], [9.287, 6.726, 21.787], [3.437, 1.376, 15.275], [2.629, 8.476, 22.274], [2.623, 1.475, 22.274], [2.832, 1.533, 20.113], [5.373, 4.936, 19.091], [1.513, 6.726, 21.979], [8.061, 6.239, 17.959], [0.037, 3.223, 23.374], [0.498, 3.629, 18.894], [7.879, 8.475, 22.275], [1.194, 8.473, 23.797], [0.059, 8.709, 19.71], [2.493, 4.724, 15.707], [4.104, 4.387, 10.596], [6.457, 9.208, 12.802], [1.806, 2.698, 14.975], [5.377, 7.674, 18.34], [8.666, 10.259, 16.058], [4.418, 5.16, 13.237], [0.421, 6.412, 18.826], [5.401, 10.045, 14.705], [5.503, 1.87, 15.194], [7.054, 4.952, 15.668], [7.659, 8.502, 16.016], [5.627, 2.689, 13.13], [2.267, 8.699, 14.888], [6.828, 4.894, 13.362], [8.032, 8.438, 20.166], [8.623, 6.242, 13.667], [3.41, 10.171, 14.107], [8.928, 6.422, 15.885], [3.188, 6.447, 14.621]]}, "structure_after_r2SCAN": {"cell_angstrom": [10.5, 10.5, 29.0], "elements": "Si O Si O O O O O O Si O O Si O O O Si O O O Si O O O Si O O O O O Si O Si Si Si Si Si Si O O O O O Si Si O O O Si O O Si O Si Si O O Si O Si O O O O Si O O O O O Si O O Hf O O O O O O O O Hf Hf O Hf O O Hf O O O O O O O O O Hf Hf Hf Hf Hf Hf Hf O Hf O O O O O Hf Hf Hf Hf O O O Hf O O O Hf O O O Hf O O O O O Hf Hf O O O O Hf O Hf O O O O Y Y O Sc O O O Y O O O O Y O O Sc Y Y", "tags": "00101001100001000111111100000101000011100011011011010110011001000110111021122122111211212121211222121211122111121121221122221122221212211212122111111111111111111111", "positions_angstrom": [[4.132, 8.754, 5.901], [2.688, 8.373, 5.199], [1.287, 8.235, 15.157], [7.721, 10.191, 6.262], [10.9, 7.193, 14.249], [3.812, 10.216, 6.509], [1.936, 1.716, 6.019], [4.527, 1.575, 10.772], [4.338, 9.093, 12.168], [5.612, 3.394, 6.613], [0.353, 2.418, 8.109], [10.269, 0.332, 6.615], [8.254, 7.881, 8.436], [9.277, 2.757, 10.275], [8.756, 3.938, 7.871], [3.432, 5.638, 8.319], [9.342, 2.672, 8.703], [1.992, 1.159, 10.542], [2.33, 5.651, 12.039], [6.454, 3.145, 10.755], [4.305, 8.735, 10.604], [6.153, 5.546, 9.683], [8.472, 3.443, 12.739], [1.272, 6.155, 9.682], [0.407, 1.832, 6.571], [3.043, 1.366, 8.289], [9.001, 9.326, 8.419], [4.945, 4.82, 6.19], [0.233, 7.231, 5.52], [0.042, 7.172, 11.754], [9.237, 6.753, 5.959], [3.303, 7.569, 10.154], [8.638, 3.799, 6.244], [2.546, 6.866, 8.944], [3.883, 5.871, 6.764], [1.753, 7.31, 6.046], [0.907, 5.901, 11.224], [3.463, 4.451, 11.913], [3.9, 9.913, 9.61], [9.83, 2.774, 5.744], [2.514, 5.866, 5.869], [5.71, 3.415, 8.217], [0.261, 2.125, 12.364], [1.79, 1.704, 12.028], [7.04, 8.724, 6.043], [5.816, 8.209, 10.307], [2.318, 0.683, 13.142], [8.46, 1.379, 8.225], [5.56, 4.033, 9.727], [11.1, 9.653, 15.114], [4.424, 7.41, 6.789], [9.675, 7.34, 13.116], [5.634, 8.903, 5.239], [6.662, 6.812, 10.518], [9.69, 3.238, 11.765], [9.16, 6.843, 7.582], [8.917, 5.226, 5.531], [3.416, 0.932, 9.793], [8.09, 7.287, 9.911], [3.354, 1.25, 6.72], [6.888, 8.104, 7.565], [10.557, 4.58, 11.478], [7.098, 3.296, 5.948], [4.581, 2.198, 6.209], [8.854, 0.055, 7.375], [2.648, 3.097, 12.4], [6.739, 0.462, 11.727], [1.863, 7.658, 7.666], [8.868, 8.733, 13.286], [6.739, 6.681, 12.102], [5.931, 1.84, 11.645], [8.114, 7.74, 5.296], [10.057, 0.712, 23.357], [7.545, 0.633, 17.877], [9.16, 4.17, 19.764], [7.248, 0.709, 23.408], [10.058, 4.214, 23.355], [6.108, 0.77, 19.414], [2.318, 2.46, 21.596], [4.814, 7.71, 23.358], [3.876, 7.7, 19.696], [3.755, 4.229, 19.7], [2.317, 7.506, 18.211], [0.852, 9.459, 22.984], [1.148, 7.486, 16.584], [5.012, 2.533, 19.164], [4.808, 0.717, 23.353], [5.734, 6.517, 15.021], [8.686, 0.711, 21.884], [3.648, 2.454, 17.732], [4.85, 5.96, 21.399], [1.32, 1.456, 16.403], [10.064, 7.712, 23.358], [11.463, 4.404, 16.022], [6.31, 2.285, 17.321], [4.806, 4.214, 23.359], [7.247, 4.21, 23.409], [4.843, 2.467, 21.398], [7.688, 3.975, 17.544], [6.102, 5.961, 22.984], [6.395, 7.961, 16.225], [3.437, 4.212, 21.882], [10.121, 2.308, 19.329], [9.988, 6.066, 19.3], [4.957, 5.887, 19.172], [7.568, 2.461, 21.595], [0.855, 5.961, 22.98], [9.095, 9.758, 17.55], [6.035, 9.616, 17.552], [8.755, 0.654, 19.757], [3.113, 9.468, 17.9], [10.094, 2.46, 21.401], [2.349, 4.215, 17.462], [2.26, 0.952, 17.967], [8.685, 4.211, 21.884], [4.776, 9.663, 19.179], [10.097, 9.459, 21.4], [1.999, 4.211, 23.406], [8.857, 2.366, 17.77], [9.923, 9.408, 19.308], [1.998, 0.71, 23.412], [7.255, 7.712, 23.41], [7.572, 9.46, 21.592], [6.098, 2.461, 22.982], [3.598, 5.982, 17.553], [7.761, 0.523, 15.777], [7.573, 5.962, 21.598], [6.105, 9.459, 22.982], [2.322, 9.461, 21.596], [4.848, 9.458, 21.401], [11.242, 0.465, 19.183], [10.098, 5.962, 21.398], [3.894, 0.879, 15.237], [3.441, 7.712, 21.884], [3.434, 0.711, 21.885], [3.633, 0.77, 19.732], [6.226, 4.276, 18.965], [2.324, 5.963, 21.59], [8.973, 5.588, 17.65], [0.848, 2.46, 22.984], [1.336, 2.898, 18.679], [8.69, 7.711, 21.885], [2.005, 7.709, 23.407], [0.802, 7.952, 19.366], [3.482, 4.011, 15.628], [4.073, 4.198, 10.43], [6.716, 9.027, 12.622], [2.306, 2.348, 14.823], [6.09, 6.946, 17.953], [9.127, 9.627, 15.459], [4.566, 4.918, 12.985], [1.307, 5.646, 18.603], [5.742, 9.439, 14.563], [5.922, 1.482, 15.166], [7.709, 4.329, 15.617], [8.275, 7.83, 15.844], [5.732, 2.385, 13.175], [2.85, 8.131, 14.712], [6.967, 4.822, 13.473], [8.807, 7.7, 19.78], [8.851, 6.042, 13.597], [3.707, 9.849, 13.987], [9.724, 5.67, 15.621], [3.731, 5.929, 14.756]]}, "run_times": ["melt and quench of 2 cells with the learned potential PET-MAD, 64 runs (164 atoms): 2,374 to 6,176 s each on 4 vCPUs (AMD EPYC, Intel Xeon).", "r²SCAN relaxation, 128 runs (164 atoms): 116 to 1,543 s each on 16 vCPUs (AMD EPYC, Intel Xeon).", "HSE06 single point, 4 runs (164 atoms): 417 to 856 s each on 16 vCPUs (AMD EPYC, Intel Xeon)."]}